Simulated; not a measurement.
{"formula": "Cu(IO3)2·2H2O", "space_group": "P2_1/c", "property": "magnetic ground state among collinear orders", "method": {"name": "r²SCAN+rVV10", "program": "dft", "known_error": "On insulators without a U in our tests, it told rightly whether a magnet has a net moment or is an antiferromagnet in 124 of 135, missed measured ordered moments by 0.4 μB on average, and gave an order to 9 of 22 that really have none. Its competing phases and elements may have used one too. Put on one zero, their energies agreed within 0.13 meV per atom in nine of ten, but about one magnetic run in fifty ended in another state."}, "notes": ["The moments are spins alone, and a site's is that within a sphere whose radius is about 0.4 of its atom's shortest bond.", "A label such as O2 counts that element's sites, in the structure's order.", "The values with spin–orbit coupling rest on a further run, with no atom moved and the spins started along c. All the others leave it out.", "Without a U, the gap in r²SCAN+rVV10 of a compound with moments on an open d shell can be several times too narrow."], "caution": "Some of these results are doubtful; see the notes after them.", "structure": {"cell": {"a": 6.658, "b": 4.66, "c": 11.198, "beta": 103.77}, "sites": [["Cu", "2a", 0, 0, 0], ["H", "4e", 0.1818, 0.0803, 0.428], ["H", "4e", 0.3432, 0.2344, 0.54], ["I", "4e", 0.2612, 0.6243, 0.2666], ["O", "4e", 0.0704, 0.6945, 0.8348], ["O", "4e", 0.2113, 0.7131, 0.6148], ["O", "4e", 0.2245, 0.2317, 0.9676], ["O", "4e", 0.4781, 0.6511, 0.8408]], "relaxed_in": "r²SCAN+rVV10", "starting_structure": "a measured one from the Crystallography Open Database"}, "values": {"magnetic_order": "antiferromagnetic", "kind_of_order_is_decided_in_this_method": false, "net_moment_μB_per_formula_unit": 0.0, "site_moments_μB": {"Cu": [0.72, -0.72], "O2": [0.05, -0.05]}, "with_spin_orbit": {"sizes_of_spin_moments_μB": {"Cu": 0.72}}, "without_it_on_the_same_k_points": {"sizes_of_spin_moments_μB": {"Cu": 0.72}}, "list_of_orders": [{"order": "spins opposed in none of the Cu–Cu pairs at 4.66 Å, none at 6.06 Å and all at 6.66 Å", "energy_meV_per_magnetic_atom": -0.5}, {"order": "the ground state's order (spins opposed in none of the Cu–Cu pairs at 4.66 Å, all at 6.06 Å and none at 6.66 Å)", "energy_meV_per_magnetic_atom": -0.4}, {"order": "spins opposed in none of the Cu–Cu pairs at 4.66 Å, half at 6.06 Å and all at 6.66 Å", "energy_meV_per_magnetic_atom": -0.2}, {"order": "spins opposed in none of the Cu–Cu pairs at 4.66 Å, half at 6.06 Å and none at 6.66 Å", "energy_meV_per_magnetic_atom": -0.2}, {"order": "spins opposed in all of the Cu–Cu pairs at 4.66 Å, half at 6.06 Å and none at 6.66 Å", "energy_meV_per_magnetic_atom": -0.2}, {"order": "parallel spins", "energy_meV_per_magnetic_atom": 0}]}, "ground_state": {"method": "r²SCAN+rVV10", "program": "dft", "energy_above_hull_meV_per_atom": 0}, "notes_on_the_results": {"notes": ["By their coarse meshes of k-points, the list's energies can be several meV off.", "The lowest orders that were compared lie within 1 meV per magnetic atom of each other, so in this method the crystal would order only below about 10 K, if at all, unless other pairs of spins couple more strongly.", "The magnetic order is undecided, since the lowest states are too close to rank with confidence. One of them has a net moment of 1.0 μB per formula unit, and the values are for another. Spins are parallel out to 4.66 Å, and opposed in all of the Cu–Cu pairs at 6.06 Å and in none at 6.66 Å. The spins form alternating (001) layers, 5.4 Å apart.", "This is the lowest state found from nine collinear starts. The list's distances and energies, per Cu, are from rougher runs with fewer k-points, on the structure relaxed from parallel spins. With the full k-points, and relaxed only where that promised a gain, this state lies 0.4 meV per Cu below parallel spins. Relaxing this order promised next to no gain, so its structure is the one to which the parallel start relaxed. The order that is lowest in the list has no final run to set against this one, so the pattern of the opposed spins is in doubt. The gap depends on the order: in r²SCAN+rVV10 and on the same k-points, another state, with a net moment of 1.0 μB per formula unit, has a gap that is 0.09 eV narrower. The list leaves out further states, from −0.2 up."]}}